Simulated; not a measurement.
{"formula": "Cu2ZnSiTe2S2", "space_group": "C2", "property": "electronic permittivity and Born charges", "method": {"name": "HSE06 perturbation theory, with the ions held, on the structure from r²SCAN", "program": "dft", "known_error": "In our tests of HSE06 on 19 crystals without moments, the electronic permittivity was typically 2% from the measured one, and at worst 35% too low."}, "notes": ["Those differ slightly, which adds to the error of any difference between the runs, and can by itself fail a check.", "The indices and the reflectance, at normal incidence, hold well below the gap and above the vibrations, and the polarisability is by Clausius and Mossotti's relation. A single permittivity is a mean over directions, and the single index and the reflectance follow from the mean electronic permittivity. The principal indices are listed lowest first, and the birefringence is their spread.", "Tensors have x along a and y in the plane of a and b, and a Born tensor is that of the atom at its site's listed position, with a row for each direction of the field.", "The structure's stability wasn't tested in HSE06.", "The values leave out spin–orbit coupling.", "The remaining notes are on the crystal's structure and ground state.", "r²SCAN puts Cu's and Ag's filled d levels too high, so such a compound's gap is typically 0.6 to 1.1 eV too narrow, and can close."], "caution": "Some of these results are doubtful; see the notes after them.", "structure": {"cell": {"a": 12.405, "b": 5.602, "c": 5.575, "beta": 115.35}, "sites": [["Cu", "4c", 0.2496, 0, 0.3062], ["Zn", "2a", 0, 0.4745, 0], ["Si", "2b", 0, 0.0402, 0.5], ["Te", "4c", 0.1335, 0.7689, 0.871], ["S", "4c", 0.1192, 0.245, 0.383]], "relaxed_in": "r²SCAN", "starting_structure": "a calculated one from the Open Quantum Materials Database"}, "values": {"electronic_permittivity": 7.68, "refractive_index": 2.77, "principal_refractive_indices": [2.72, 2.757, 2.839], "birefringence": 0.119, "reflectance_below_the_gap": 0.221, "electronic_polarisability_Å3_per_formula_unit": 28.8, "electronic_permittivity_tensor": [[7.82, 0, 0.32], [0, 7.6, 0], [0.32, 0, 7.64]], "born_charges_e": [{"site": "Cu", "mean": 0.79, "tensor": [[0.76, 0.14, 0.05], [-0.04, 0.78, 0.01], [-0.02, -0.02, 0.83]]}, {"site": "Zn", "mean": 2.22, "tensor": [[1.9, 0, -0.34], [0, 2.52, 0], [-0.3, 0, 2.24]]}, {"site": "Si", "mean": 2.64, "tensor": [[2.66, 0, 0.02], [0, 2.63, 0], [-0.07, 0, 2.65]]}, {"site": "Te", "mean": -1.19, "tensor": [[-1.02, -0.39, 0.04], [-0.4, -1.2, 0.43], [0.12, 0.37, -1.35]]}, {"site": "S", "mean": -2.03, "tensor": [[-2.02, -0.52, 0.06], [-0.57, -2.15, 0.62], [0.09, 0.46, -1.93]]}]}, "ground_state": {"method": "r²SCAN", "program": "dft", "energy_above_hull_meV_per_atom": 54, "magnetic_order": "none"}, "notes_on_the_results": {"notes": ["The field's k-mesh was a little too coarse. So HSE06's response is corrected by two thirds of the change that r²SCAN shows from that mesh to a converged one, since HSE06's electronic permittivity changed by about that share in our tests. Uncorrected, the mean electronic permittivity is 7.61.", "Where the gap without exact exchange is narrow or closed, as it is here, HSE06's electronic permittivity can be far off."]}, "run_times": {"this_property": ["HSE06 single point (8 atoms, 48 k-points): 27 s on 16 vCPUs (AMD EPYC).", "HSE06 DFPT permittivity and Born charges with their ground state (8 atoms, 48 k-points): 14 min on 16 vCPUs (AMD EPYC).", "HSE06 DFPT permittivity and Born charges with their ground state (8 atoms, 224 k-points): 39 min on 32 vCPUs (AMD EPYC).", "r²SCAN DFPT permittivity and Born charges with their ground state, 2 runs (8 atoms): 85 s (48 k-points) and 4.8 min (224 k-points) on 16 vCPUs (AMD EPYC).", "r²SCAN DFPT permittivity and Born charges with their ground state (8 atoms, 128 k-points, further k-points of its own for the field's response): 73 s on 16 vCPUs (AMD EPYC).", "Together these used 27 vCPU-hours."]}}